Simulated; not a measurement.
{"formula": "ZrTi2Pd", "space_group": "P4/mmm", "property": "plasma frequency and Fermi velocity", "method": {"name": "r²SCAN", "program": "The DFT code and BoltzTraP2 26.3.1", "known_error": "In our tests on 28 metals, its plasma frequencies missed the measured ones by 13% in the median and were mostly too high, most of all in the magnets Fe and FeSn, at 1.7 and 2.6 times the measured."}, "notes": ["BoltzTraP2 interpolated the bands from 270 irreducible k-points. The sums over the Fermi surface are at 300 K, without spin–orbit coupling. The plasma frequency is Drude's, unscreened. All electrons are taken to have one mean free path λ, which isn't calculated. Correlations that make electrons heavier are left out."], "structure": {"cell": {"a": 3.166, "c": 7.066}, "sites": [["Zr", "1a", 0, 0, 0], ["Ti", "2h", 0.5, 0.5, 0.2772], ["Pd", "1b", 0, 0, 0.5]], "relaxed_in": "r²SCAN", "starting_structure": "a calculated one from the Alexandria database"}, "values": {"plasma_frequency_eV": 3.73, "rms_fermi_velocity_1e5_m_per_s": 3.19, "resistivity_times_mean_free_path_1e-16_ohm_m2": 12.0, "lowest_plasma_frequency_eV": 3.07, "highest_plasma_frequency_eV": 4.02, "resistivity_times_mean_free_path_along_best_axis_1e-16_ohm_m2": 10.5, "resistivity_times_mean_free_path_along_worst_axis_1e-16_ohm_m2": 16.8}, "ground_state": {"method": "r²SCAN", "program": "dft", "energy_above_hull_meV_per_atom": 81, "magnetic_order": "none"}, "notes_on_the_results": {"notes": ["The plasma frequency is 4.02 eV in the ab plane and 3.07 along c, with a root mean square of 3.73. On their own k-mesh, these sums have 0.93 states per eV and atom at the Fermi level.", "The resistivity times λ is 10.5 × 10⁻¹⁶ Ω m² in the ab plane and 16.8 along c, with a harmonic mean of 12.0."]}, "run_times": {"this_property": ["r²SCAN single point with band energies, 3 runs (4 atoms, 600 k-points): from 8 s (bands at 115 k-points) to 13 s (bands at 320 k-points) on 4 vCPUs (AMD EPYC), summing to 33 s.", "BoltzTraP2, band interpolation and Boltzmann transport, 2 runs (4 atoms, 5 bands): 3 s (115 irreducible k-points) and 3 s (270 irreducible k-points) on 4 vCPUs (Intel Xeon).", "Together these used 2.6 vCPU-minutes."]}}